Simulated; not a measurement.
{"formula": "Ba3Co3(TeO6)(PO4)2", "space_group": "P321", "property": "infrared spectrum", "method": {"name": "r²SCAN+U (U = 2.3 eV on Co), from the harmonic vibrations at Γ and the Born charges, with those charges from Berry phases, and with the electronic permittivity in HSE06", "program": "dft", "known_error": "In our tests of r²SCAN on 200 measured infrared and Raman lines of 41 crystals, half of the frequencies were within 1.6% and nine in ten within 7%, soft ones worst, but no intensity was compared with a measurement; none of those tests was on a magnet."}, "notes": ["In our tests HSE06's electronic permittivity was 5% below the measured one in MnO, and 7 to 25% below PBEsol+U's in four oxides.", "By symmetry, the optical modes are 10A1, seen in Raman spectra alone; 12A2, seen in infrared spectra alone; and 22E, seen in both Raman and infrared spectra.", "Only a few kinds of bond are examined in naming a mode's motion, so it may also stretch others.", "The magnetic order has less symmetry than the atoms, and the modes are averaged over its domains, so any splitting that it causes is left out.", "The lines are at their harmonic, transverse frequencies. Stability away from Γ wasn't calculated. Intensities are areas, averaged over directions and for a mole of the formula as it's written. A relative one has the largest as 100, and is null where symmetry forbids the line. Brackets give the direction of the field that is absorbed. Only the main shares of the kinetic energy are given.", "The values leave out spin–orbit coupling.", "The remaining notes are on the crystal's structure and ground state.", "In our tests on oxides, the gap in r²SCAN with a U missed measured ones by 0.5 eV on average, and was about as often too wide as too narrow.", "r²SCAN+U can choose the wrong magnetic order, or give one to a crystal that really has none."], "values": {"infrared_active_lines": 34, "strongest_line_cm-1": 989, "its_intensity_km_per_mol": 2469, "total_intensity_km_per_mol": 14224, "highest_polar_longitudinal_frequency_cm-1": 1097, "lines": [{"frequency_cm-1": 65, "symmetry": "A2 (∥ c)", "relative_intensity": 8, "raman_active": false, "kinetic_energy": "O 56%, Ba 27%, Te 16%"}, {"frequency_cm-1": 69, "symmetry": "E (⊥ c)", "relative_intensity": 2, "raman_active": true, "kinetic_energy": "O 41%, Co 30%, Ba 26%"}, {"frequency_cm-1": 88, "symmetry": "E (⊥ c)", "relative_intensity": 0, "raman_active": true, "kinetic_energy": "Ba 80%"}, {"frequency_cm-1": 89, "symmetry": "A2 (∥ c)", "relative_intensity": 0, "raman_active": false, "kinetic_energy": "O 64%, Co 20%"}, {"frequency_cm-1": 94, "symmetry": "E (⊥ c)", "relative_intensity": 0, "raman_active": true, "kinetic_energy": "Ba 70%"}, {"frequency_cm-1": 96, "symmetry": "A1", "relative_intensity": null, "raman_active": true, "kinetic_energy": "Ba 90%"}, {"frequency_cm-1": 119, "symmetry": "A2 (∥ c)", "relative_intensity": 0, "raman_active": false, "kinetic_energy": "Ba 73%, O 15%"}, {"frequency_cm-1": 120, "symmetry": "E (⊥ c)", "relative_intensity": 0, "raman_active": true, "kinetic_energy": "Co 41%, Ba 30%, O 20%"}, {"frequency_cm-1": 134, "symmetry": "E (⊥ c)", "relative_intensity": 20, "raman_active": true, "kinetic_energy": "O 33%, Ba 32%, Te 25%"}, {"frequency_cm-1": 139, "symmetry": "A2 (∥ c)", "relative_intensity": 0, "raman_active": false, "kinetic_energy": "O 39%, Ba 30%, Co 26%"}, {"frequency_cm-1": 148, "symmetry": "A1", "relative_intensity": null, "raman_active": true, "kinetic_energy": "O 91%", "motion": "turns PO₄ groups"}, {"frequency_cm-1": 167, "symmetry": "E (⊥ c)", "relative_intensity": 16, "raman_active": true, "kinetic_energy": "O 68%"}, {"frequency_cm-1": 168, "symmetry": "A1", "relative_intensity": null, "raman_active": true, "kinetic_energy": "O 54%, Co 24%"}, {"frequency_cm-1": 172, "symmetry": "E (⊥ c)", "relative_intensity": 7, "raman_active": true, "kinetic_energy": "O 62%, P 19%"}, {"frequency_cm-1": 193, "symmetry": "A1", "relative_intensity": null, "raman_active": true, "kinetic_energy": "Co 49%, O 40%"}, {"frequency_cm-1": 195, "symmetry": "A2 (∥ c)", "relative_intensity": 18, "raman_active": false, "kinetic_energy": "O 61%, P 19%"}, {"frequency_cm-1": 198, "symmetry": "E (⊥ c)", "relative_intensity": 0, "raman_active": true, "kinetic_energy": "O 54%, Co 41%"}, {"frequency_cm-1": 200, "symmetry": "A2 (∥ c)", "relative_intensity": 1, "raman_active": false, "kinetic_energy": "Co 66%, O 17%"}, {"frequency_cm-1": 243, "symmetry": "E (⊥ c)", "relative_intensity": 0, "raman_active": true, "kinetic_energy": "Co 56%, O 36%"}, {"frequency_cm-1": 262, "symmetry": "E (⊥ c)", "relative_intensity": 29, "raman_active": true, "kinetic_energy": "O 73%, Co 21%"}, {"frequency_cm-1": 273, "symmetry": "E (⊥ c)", "relative_intensity": 0, "raman_active": true, "kinetic_energy": "O 75%, Co 19%"}, {"frequency_cm-1": 283, "symmetry": "A1", "relative_intensity": null, "raman_active": true, "kinetic_energy": "O 80%, Co 19%"}, {"frequency_cm-1": 333, "symmetry": "E (⊥ c)", "relative_intensity": 4, "raman_active": true, "kinetic_energy": "O 75%, Te 21%"}, {"frequency_cm-1": 341, "symmetry": "A2 (∥ c)", "relative_intensity": 6, "raman_active": false, "kinetic_energy": "Te 48%, Co 29%, O 22%"}, {"frequency_cm-1": 426, "symmetry": "E (⊥ c)", "relative_intensity": 5, "raman_active": true, "kinetic_energy": "O 98%", "motion": "bends PO₄ groups"}, {"frequency_cm-1": 427, "symmetry": "E (⊥ c)", "relative_intensity": 5, "raman_active": true, "kinetic_energy": "O 97%", "motion": "bends PO₄ groups"}, {"frequency_cm-1": 468, "symmetry": "E (⊥ c)", "relative_intensity": 2, "raman_active": true, "kinetic_energy": "O 97%"}, {"frequency_cm-1": 496, "symmetry": "A2 (∥ c)", "relative_intensity": 31, "raman_active": false, "kinetic_energy": "O 81%, Co 19%", "motion": "stretches Co–O"}, {"frequency_cm-1": 530, "symmetry": "E (⊥ c)", "relative_intensity": 57, "raman_active": true, "kinetic_energy": "O 77%"}, {"frequency_cm-1": 542, "symmetry": "A1", "relative_intensity": null, "raman_active": true, "kinetic_energy": "O 99%"}, {"frequency_cm-1": 547, "symmetry": "E (⊥ c)", "relative_intensity": 14, "raman_active": true, "kinetic_energy": "O 71%, P 28%", "motion": "bends PO₄ groups"}, {"frequency_cm-1": 580, "symmetry": "E (⊥ c)", "relative_intensity": 12, "raman_active": true, "kinetic_energy": "O 78%", "motion": "bends PO₄ groups"}, {"frequency_cm-1": 592, "symmetry": "A2 (∥ c)", "relative_intensity": 36, "raman_active": false, "kinetic_energy": "O 77%, P 21%", "motion": "bends PO₄ groups"}, {"frequency_cm-1": 600, "symmetry": "A1", "relative_intensity": null, "raman_active": true, "kinetic_energy": "O 77%, P 22%", "motion": "bends PO₄ groups"}, {"frequency_cm-1": 616, "symmetry": "E (⊥ c)", "relative_intensity": 33, "raman_active": true, "kinetic_energy": "O 94%", "motion": "stretches Te–O and Co–O"}, {"frequency_cm-1": 623, "symmetry": "A2 (∥ c)", "relative_intensity": 31, "raman_active": false, "kinetic_energy": "O 89%", "motion": "stretches Te–O"}, {"frequency_cm-1": 674, "symmetry": "E (⊥ c)", "relative_intensity": 11, "raman_active": true, "kinetic_energy": "O 93%", "motion": "stretches Co–O and Te–O"}, {"frequency_cm-1": 701, "symmetry": "A1", "relative_intensity": null, "raman_active": true, "kinetic_energy": "O 99%", "motion": "stretches Te–O and Co–O"}, {"frequency_cm-1": 948, "symmetry": "A2 (∥ c)", "relative_intensity": 0, "raman_active": false, "kinetic_energy": "O 100%", "motion": "stretches P–O symmetrically"}, {"frequency_cm-1": 950, "symmetry": "A1", "relative_intensity": null, "raman_active": true, "kinetic_energy": "O 100%", "motion": "stretches P–O symmetrically"}, {"frequency_cm-1": 989, "symmetry": "E (⊥ c)", "relative_intensity": 100, "raman_active": true, "kinetic_energy": "O 58%, P 42%", "motion": "stretches P–O antisymmetrically"}, {"frequency_cm-1": 1024, "symmetry": "E (⊥ c)", "relative_intensity": 57, "raman_active": true, "kinetic_energy": "O 59%, P 41%", "motion": "stretches P–O antisymmetrically"}, {"frequency_cm-1": 1054, "symmetry": "A2 (∥ c)", "relative_intensity": 68, "raman_active": false, "kinetic_energy": "O 56%, P 44%", "motion": "stretches P–O antisymmetrically"}, {"frequency_cm-1": 1063, "symmetry": "A1", "relative_intensity": null, "raman_active": true, "kinetic_energy": "O 56%, P 44%", "motion": "stretches P–O antisymmetrically"}]}, "structure": {"cell": {"a": 8.497, "c": 5.322}, "sites": [["Ba", "3e", 0.4363, 0, 0], ["Co", "3f", 0.7636, 0, 0.5], ["P", "2d", "1/3", "2/3", 0.5384], ["Te", "1a", 0, 0, 0], ["O", "2d", "1/3", "2/3", 0.2512], ["O", "6g", 0.0938, 0.2146, 0.2088], ["O", "6g", 0.1899, 0.7093, 0.6485]], "relaxed_in": "r²SCAN+U (U = 2.3 eV on Co)", "starting_structure": "a calculated one from the Alexandria database"}, "ground_state": {"method": "r²SCAN+U", "program": "dft", "energy_above_hull_meV_per_atom": 1, "magnetic_order": "antiferromagnetic"}, "notes_on_the_results": {"notes": ["The Born charges, as means over directions and each element's atoms, are 2.73 for Ba, 2.18 for Co, 3.55 for P, 4.81 for Te and −1.90 for O. A line's dipole needn't follow from the mean Born charges, since their principal values run from −2.82 to −1.31 for O."]}, "run_times": {"this_property": ["r²SCAN+U finite-difference Γ-point phonons with their ground state (46 atoms, 16 k-points, spin-polarised): 75 min on 16 vCPUs (Intel Xeon).", "r²SCAN+U single point with Berry-phase polarisation, 70 runs (46 atoms, 3×3×3 k-mesh, spin-polarised): 29 s to 2.7 min each on 16 vCPUs, summing to 82 min.", "HSE06 single point (46 atoms, 9 k-points, spin-polarised): 15 min on 16 vCPUs (AMD EPYC).", "HSE06 DFPT permittivity and Born charges with their ground state (46 atoms, 9 k-points, further k-points of its own for the field's response, spin-polarised): 29 min on 32 vCPUs (Intel Xeon).", "Together these used 62 vCPU-hours."]}}